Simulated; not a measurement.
{"material": "amorphous Fe₈₂.₆B₁₃.₃Si₃.₁Cu₁", "nominal_atomic_percent": {"B": 13.3, "Cu": 1.0, "Fe": 82.6, "Si": 3.1}, "how_its_cells_were_made": "The learned potential PET-OMat-S 1.0 cooled 4 melts of about 98 atoms (starting temperature 2400 to 2800 K) at 66 to 76 K/ps, with its pressure corrected to DFT's, to 45% of their starting temperature, and then to 300 K in a few ps. VASP, in r²SCAN at one k-point, with collinear spin from a ferromagnetic start, then relaxed each glass's atoms and volume at 0 K. So fast a quench leaves more disorder than a real glass has, and the composition may really crystallise or unmix.", "cell": "Number 1 of 4. One cell's values scatter about the glass's.", "atoms_in_the_cell": {"B": 13, "Cu": 1, "Fe": 82, "Si": 3}, "structure": {"method": "A learned potential's quench, relaxed in r²SCAN by VASP.", "cubic_cell_side_angstrom": 10.303, "positions_angstrom": {"B": [[0.78, 4.0, 0.93], [9.14, 2.97, 4.48], [6.29, 1.73, 8.58], [4.1, 3.54, 6.94], [2.8, 6.35, 6.67], [7.61, 9.04, 5.71], [4.3, 9.64, 4.56], [7.15, 4.61, 9.5], [0.88, 7.02, 1.63], [9.94, 7.43, 7.86], [0.38, 8.31, 5.0], [8.85, 9.9, 0.14], [2.31, 10.26, 1.77]], "Cu": [[5.97, 6.1, 8.5]], "Fe": [[9.4, 0.8, 8.79], [9.43, 8.14, 1.18], [0.67, 2.3, 9.93], [2.22, 5.81, 0.5], [8.41, 8.46, 9.09], [6.88, 2.78, 0.13], [8.63, 5.65, 8.26], [6.32, 9.12, 3.71], [10.22, 6.91, 3.45], [9.44, 9.27, 6.77], [9.13, 4.04, 10.1], [0.75, 0.04, 5.36], [2.47, 0.79, 10.08], [3.36, 9.91, 6.4], [0.9, 9.14, 2.86], [7.38, 0.22, 7.4], [5.8, 3.68, 8.02], [7.78, 6.99, 2.7], [0.44, 9.06, 9.14], [5.36, 1.68, 6.68], [7.24, 4.65, 1.59], [5.05, 4.58, 10.22], [3.58, 5.48, 4.23], [7.43, 7.58, 7.16], [4.74, 1.96, 10.08], [4.46, 9.73, 0.31], [4.44, 7.58, 4.99], [8.79, 1.71, 0.93], [3.07, 3.11, 3.56], [6.0, 5.06, 3.81], [5.12, 1.2, 4.14], [9.63, 5.56, 1.6], [1.39, 0.57, 7.69], [1.63, 6.57, 5.0], [7.28, 2.83, 5.58], [6.11, 0.75, 1.87], [6.94, 0.31, 9.89], [4.19, 7.65, 7.51], [9.33, 6.78, 5.79], [2.41, 4.25, 6.03], [2.87, 3.38, 0.7], [9.71, 3.36, 2.47], [2.98, 2.63, 8.45], [2.07, 7.02, 8.76], [0.37, 4.63, 4.57], [8.08, 2.89, 8.16], [8.29, 10.01, 2.19], [5.67, 9.36, 6.15], [0.73, 5.71, 7.17], [0.87, 2.38, 4.9], [4.76, 0.22, 8.33], [10.26, 6.59, 9.82], [0.34, 0.15, 0.9], [4.83, 5.55, 6.34], [7.46, 2.52, 3.11], [2.42, 8.69, 4.53], [9.76, 1.09, 3.43], [7.63, 0.58, 4.77], [1.44, 8.25, 6.86], [4.12, 5.18, 1.95], [4.36, 7.15, 0.09], [0.75, 2.88, 7.44], [3.49, 5.1, 8.37], [7.6, 6.54, 0.1], [1.57, 4.98, 2.61], [6.6, 8.62, 1.07], [9.3, 4.07, 6.37], [7.16, 5.1, 6.33], [4.97, 3.44, 5.1], [8.9, 8.81, 4.13], [1.18, 4.48, 9.13], [3.77, 1.35, 1.88], [6.0, 8.52, 8.92], [2.6, 0.65, 3.88], [2.99, 1.91, 6.02], [5.28, 3.14, 2.15], [2.06, 8.46, 0.64], [8.36, 4.93, 4.03], [1.37, 2.0, 2.07], [5.34, 7.1, 2.62], [2.76, 7.16, 2.59], [4.07, 9.23, 2.57]], "Si": [[2.87, 9.18, 8.75], [9.31, 1.52, 6.36], [6.82, 7.05, 4.92]]}}, "density": {"method": "The volume that VASP's r²SCAN gave after the learned potential's quench.", "known_error": "Against 31 measured amorphous metals it was 3% high on average, and its root-mean-square error in a change was 9%.", "g_per_cm3": 7.39}}